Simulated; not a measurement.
{"series": "Capture at the levels of O_As–Si_Ga in zinc-blende GaAs", "what_changes": "the charge", "about": "These values are gathered from the members' own records, and the series may have further members that aren't given here. A pair of members is compared in the methods that have both. The methods disagree on it if two put it in opposite orders, each by more than any stated margin, and it's otherwise too close to tell if one is within that margin. Signs are counted likewise. A percentage is null where the mean size is within the margin. Agreement between methods doesn't show that they're right.", "quantities": [{"quantity": "the level above the valence band, in eV", "methods_and_checks": ["DFT, in supercells of 120 to 224 sites, with the screened hybrid HSE06, r²SCAN with 1/ε∞ of exact exchange (DD-r²SCAN), the middle-range hybrid HISS and plain r²SCAN. Each has its own band edges and its own curves, along the line between the two charges' minima. A small v is a vacancy. HSE06's levels passed their lab check, missing 55 measured ones, mostly in Si, Ge and GaN, by 0.13 eV on average (10% of the gap), while HISS's and r²SCAN's failed it. HSE06's differences within a host missed by 0.14 eV, nearly their own mean size, its only three in oxides were about 0.4 eV too shallow, and no gate oxide or silicon nitride was checked."], "members": [{"member": "(+2/+1)", "note": "+1 is never the stable charge.", "HSE06": 0.87, "DD-r²SCAN": 0.8, "HISS": 1.07, "r²SCAN": 0.58}, {"member": "(+1/0)", "note": "+1 is never the stable charge. Its own record has further notes. In O_As–Si_Ga(0), O has left its site.", "HSE06": 0.33, "DD-r²SCAN": 0.37, "HISS": 0.64, "r²SCAN": 0.14}], "agreement": {"margin": 0.03, "all methods": {"on_each_member's_sign": {"disagree": 0}, "on_each_pair's_order": {"disagree": 0}}, "DD-r²SCAN against HSE06": {"on_each_member's_sign": {"disagree": 0}, "on_each_pair's_order": {"disagree": 0}, "mean_difference": -0.015, "mean_absolute_difference_as_percent_of_the_mean_size": 9.2, "mean_absolute_difference_in_changes_between_members_as_percent_of_their_mean_size": 20.4}, "HISS against HSE06": {"on_each_member's_sign": {"disagree": 0}, "on_each_pair's_order": {"disagree": 0}, "mean_difference": 0.255, "mean_absolute_difference_as_percent_of_the_mean_size": 42.5, "mean_absolute_difference_in_changes_between_members_as_percent_of_their_mean_size": 20.4}, "r²SCAN against HSE06": {"on_each_member's_sign": {"disagree": 0}, "on_each_pair's_order": {"disagree": 0}, "mean_difference": -0.24, "mean_absolute_difference_as_percent_of_the_mean_size": 40.0, "mean_absolute_difference_in_changes_between_members_as_percent_of_their_mean_size": 18.5}}}, {"quantity": "the mean of the two charges' relaxation energies, in eV", "methods_and_checks": ["DFT, in supercells of 120 to 224 sites, with the screened hybrid HSE06, r²SCAN with 1/ε∞ of exact exchange (DD-r²SCAN), the middle-range hybrid HISS and plain r²SCAN. Each has its own band edges and its own curves, along the line between the two charges' minima. A small v is a vacancy. These missed their lab check: 20 in HSE06, mostly in GaN, were too large by 0.17 eV on average (53% of their mean), as an offset and not a factor, though changes within a host were good to 28%."], "members": [{"member": "(+2/+1)", "note": "+1 is never the stable charge."}, {"member": "(+1/0)", "note": "+1 is never the stable charge. Its own record has further notes. In O_As–Si_Ga(0), O has left its site. HSE06's, DD-r²SCAN's, HISS's and r²SCAN's rest on an extended curve."}]}, {"quantity": "the classical barrier to capturing an electron, in eV, where the level is in the gap and the curves give one under 2.5", "methods_and_checks": ["DFT, in supercells of 120 to 224 sites, with the screened hybrid HSE06, r²SCAN with 1/ε∞ of exact exchange (DD-r²SCAN), the middle-range hybrid HISS and plain r²SCAN. Each has its own band edges and its own curves, along the line between the two charges' minima. A small v is a vacancy. These missed their lab check: half of 16 in HSE06 were 0.12 to 2.3 eV where the measured activation energy is under 0.09, so a high one doesn't show that the real capture is slow."], "members": [{"member": "(+2/+1)", "note": "+1 is never the stable charge.", "HSE06": 0.09, "r²SCAN": 0.01}, {"member": "(+1/0)", "note": "+1 is never the stable charge. Its own record has further notes. In O_As–Si_Ga(0), O has left its site.", "HSE06": 0.02, "DD-r²SCAN": 0.02, "HISS": 0.05, "r²SCAN": 0.0}], "agreement": {"margin": 0.03, "all methods": {"on_each_member's_sign": {"agree": 0, "disagree": 0}, "on_each_pair's_order": {"agree": 0, "disagree": 0}}, "r²SCAN against HSE06": {"on_each_member's_sign": {"agree": 0, "disagree": 0}, "on_each_pair's_order": {"agree": 0, "disagree": 0}, "mean_difference": -0.05, "mean_absolute_difference_as_percent_of_the_mean_size": 90.9, "mean_absolute_difference_in_changes_between_members_as_percent_of_their_mean_size": 85.7}}}, {"quantity": "the classical barrier to capturing a hole, in eV, where the level is in the gap and the curves give one under 2.5", "methods_and_checks": ["DFT, in supercells of 120 to 224 sites, with the screened hybrid HSE06, r²SCAN with 1/ε∞ of exact exchange (DD-r²SCAN), the middle-range hybrid HISS and plain r²SCAN. Each has its own band edges and its own curves, along the line between the two charges' minima. A small v is a vacancy. These missed their lab check: half of 16 in HSE06 were 0.12 to 2.3 eV where the measured activation energy is under 0.09, so a high one doesn't show that the real capture is slow."], "members": [{"member": "(+2/+1)", "note": "+1 is never the stable charge. HSE06's, DD-r²SCAN's and r²SCAN's rest on an extended curve.", "HSE06": 0.06, "DD-r²SCAN": 0.04, "r²SCAN": 0.01}, {"member": "(+1/0)", "note": "+1 is never the stable charge. Its own record has further notes. In O_As–Si_Ga(0), O has left its site. HSE06's and DD-r²SCAN's rest on an extended curve.", "DD-r²SCAN": 0.09, "HISS": 0.06}]}]}